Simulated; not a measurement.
{"formula": "GeAsS", "space_group": "Pnna", "property": "electronic permittivity and Born charges", "method": {"name": "HSE06 perturbation theory, with the ions held, on the structure from r²SCAN+rVV10", "program": "dft", "known_error": "In our tests of HSE06 on 19 crystals without moments, the electronic permittivity was typically 2% from the measured one, and at worst 35% too low."}, "notes": ["Those differ slightly, which adds to the error of any difference between the runs, and can by itself fail a check.", "The indices and the reflectance, at normal incidence, hold well below the gap and above the vibrations, and the polarisability is by Clausius and Mossotti's relation. A single permittivity is a mean over directions, and the single index and the reflectance follow from the mean electronic permittivity. The principal indices are listed lowest first, and the birefringence is their spread.", "Tensors have x along a and y in the plane of a and b, and a Born tensor is that of the atom at its site's listed position, with a row for each direction of the field. An element's sites are numbered in the structure's order.", "The structure's stability wasn't tested in HSE06.", "The remaining notes are on the crystal's structure and ground state.", "The gap in r²SCAN+rVV10 is typically 20 to 30% too narrow, by our tests."], "structure": {"cell": {"a": 4.981, "b": 10.004, "c": 11.635}, "sites": [["Ge", "4c", 0.25, 0, 0.2373], ["Ge", "4d", 0.6909, 0.25, 0.25], ["As", "8e", 0.0814, 0.5897, 0.8751], ["S", "8e", 0.0743, 0.651, 0.3811]], "relaxed_in": "r²SCAN+rVV10", "starting_structure": "a guess, made by putting other elements into another crystal's structure, and relaxing or resizing it with learned potentials"}, "values": {"electronic_permittivity": 7.51, "refractive_index": 2.74, "principal_refractive_indices": [2.487, 2.844, 2.873], "birefringence": 0.386, "reflectance_below_the_gap": 0.217, "electronic_polarisability_Å3_per_formula_unit": 11.8, "electronic_permittivity_tensor": [[8.09, 0, 0], [0, 8.26, 0], [0, 0, 6.18]], "born_charges_e": [{"site": "Ge1", "mean": 2.14, "tensor": [[3.07, 0.09, 0], [0.55, 2.34, 0], [0, 0, 1.01]]}, {"site": "Ge2", "mean": 1.95, "tensor": [[2.15, 0, 0], [0, 2.91, 0.12], [0, -0.24, 0.79]]}, {"site": "As", "mean": -0.31, "tensor": [[-0.6, -0.55, -0.05], [-0.24, -0.54, -0.04], [-0.22, 0.17, 0.22]]}, {"site": "S", "mean": -1.74, "tensor": [[-2.01, 0.47, -0.11], [0.48, -2.08, -0.43], [-0.14, -0.34, -1.12]]}]}, "ground_state": {"method": "r²SCAN+rVV10", "program": "dft", "energy_above_hull_meV_per_atom": 0, "magnetic_order": "none"}, "notes_on_the_results": {"notes": ["The field's first k-mesh was too coarse, so HSE06's response is from a finer one.", "Light that passes straight through the layers has indices of 2.844 and 2.873, which differ by 0.029."]}, "run_times": {"this_property": ["HSE06 single point (24 atoms, 8 k-points): 23 s on 16 vCPUs (AMD EPYC).", "HSE06 DFPT permittivity and Born charges with their ground state (24 atoms, 8 k-points): 15 min on 32 vCPUs (AMD EPYC).", "r²SCAN DFPT permittivity and Born charges with their ground state (24 atoms, 8 k-points): 2.6 min on 16 vCPUs (AMD EPYC).", "r²SCAN DFPT permittivity and Born charges with their ground state (24 atoms, 36 k-points, further k-points of its own for the field's response): 81 s on 16 vCPUs (AMD EPYC).", "HSE06 DFPT permittivity and Born charges with their ground state (24 atoms, 32 k-points, further k-points of its own for the field's response): 6.2 min on 32 vCPUs (AMD EPYC).", "Together these used 12 vCPU-hours."]}}